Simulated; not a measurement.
{"formula": "Ca3Pu2TiN6", "space_group": "Cm", "property": "magnetic ground state among collinear orders", "method": {"name": "r²SCAN", "program": "dft", "known_error": "On compounds of Ce, Yb and the actinides in our tests, it told rightly whether a magnet has a net moment or is an antiferromagnet in 29 of 41, and gave moments to 30 of 43 that have no magnetic order."}, "notes": ["The moments are spins alone, and a site's is that within a sphere whose radius is about 0.4 of its atom's shortest bond.", "A label such as N1 counts that element's sites, in the structure's order.", "A partly filled 5f shell has several states in r²SCAN, and a calculation can end in one that is up to 0.1 eV per atom above the lowest, with another gap and another ranking of the magnetic orders. An order of the 5f electrons can distort a crystal far more here than it really does: in our tests it strained a cubic one by 3.5%.", "The moments on plutonium are the spins alone, without the orbital moment, which opposes the spin and is usually as large or larger. The real moments on plutonium, and their order, may be quite different, or they may vanish.", "r²SCAN puts the filled 5f levels of plutonium too high and the empty ones too low, so the real gap may be much wider than r²SCAN's. Spin–orbit coupling, which is left out, splits the 5f bands of plutonium, and may change the band gap markedly."], "caution": "Some of these results are doubtful; see the notes after them.", "values": {"magnetic_order": "ferromagnetic", "kind_of_order_is_decided_in_this_method": true, "net_moment_μB_per_formula_unit": 8.0, "magnetisation_T": 0.56, "site_moments_μB": {"Pu": 3.64, "Ti": 0.1, "N1": -0.07, "N2": -0.14, "N3": -0.12, "N4": -0.08}, "list_of_orders": [{"order": "parallel spins", "energy_meV_per_magnetic_atom": 0}, {"order": "spins opposed in none of the Pu–Pu pairs at 3.39 Å, none at 3.41 Å and all at 5.93 Å", "energy_meV_per_magnetic_atom": 1.2}, {"order": "spins opposed in none of the Pu–Pu pairs at 3.39 Å, all at 3.41 Å and all at 5.93 Å", "energy_meV_per_magnetic_atom": 18.1}, {"order": "spins opposed in none of the Pu–Pu pairs at 3.39 Å, all at 3.41 Å and none at 5.93 Å", "energy_meV_per_magnetic_atom": 18.7}, {"order": "spins opposed in all of the Pu–Pu pairs at 3.39 Å, none at 3.41 Å and half at 5.93 Å", "energy_meV_per_magnetic_atom": 30}]}, "structure": {"cell": {"a": 5.883, "b": 10.169, "c": 5.934, "beta": 109.21}, "sites": [["Ca", "2a", 0, 0, 0], ["Ca", "4b", 0.0054, 0.339, 0.9978], ["Pu", "4b", 0.0007, 0.1676, 0.5019], ["Ti", "2a", 0.4747, 0, 0.4889], ["N", "2a", 0.2713, 0, 0.7082], ["N", "2a", 0.7629, 0, 0.2818], ["N", "4b", 0.2412, 0.3337, 0.7219], ["N", "4b", 0.2817, 0.1504, 0.2891]], "relaxed_in": "r²SCAN", "starting_structure": "a calculated one from the Alexandria database"}, "ground_state": {"method": "r²SCAN", "program": "dft", "energy_above_hull_meV_per_atom": null}, "notes_on_the_results": {"notes": ["By their coarse meshes of k-points, the list's energies can be several meV off.", "The crystal's relaxation began in space group C2/m with 12 atoms in the primitive cell, and didn't keep that symmetry.", "This is the lowest state found from ten collinear starts. The list's distances and energies, per Pu, are from rougher runs with fewer k-points, on the structure relaxed from parallel spins. With the full k-points, and relaxed only where that promised a gain, the best other state lies 1.3 meV per Pu higher. The list leaves out further states, from +20 up.", "The f electrons can settle in several states here, and a plain start needn't reach the lowest. So after a first relaxation and search of the magnetic orders, the DFT code searched for it, on coarse settings and with no symmetry imposed. The r²SCAN structure and order were then found again, starting from that search's orbitals. A lower state may still exist, as in a larger cell. The starts and orders that this record tells of are the second search's. Each search of the orbitals was also tried with a negligible U, of 10⁻⁶ eV, which can change where it ends. The crystal isn't compared with competing phases, since their orbitals weren't searched in that way. The ground state wasn't run with spin–orbit coupling, since such a run can't be started from chosen orbitals here."]}}